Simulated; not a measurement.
{"formula": "Ca3(BO3)2", "space_group": "R-3c", "property": "surface energy and band edges", "of": {"face": "(0 0 0 1)", "termination": "BO3, with 3 Ca at 0.38 Å beneath it as cut"}, "method": {"name": "r²SCAN on a slab, with HSE06 for the band edges that are marked so", "program": "dft", "known_error": "In our tests on ten faces, ionisation energies were on average 0.4 eV off in HSE06 and 0.8 in r²SCAN, and up to 1.1 and 1.7 too low (MgO), and seven faces' affinities 0.3 and 0.4 eV off on average, and up to 0.9 and 1.2; the surface energy is untested."}, "notes": ["The band edges are the crystal's own, and leave out the face's states in the gap.", "The cut breaks 18.6 Ca–O (2.34 to 2.72 Å) bonds per nm², for the two new faces together.", "The slab is bare and stoichiometric. A learned potential (PET-OMat) chose its cut and starting positions, from which r²SCAN relaxed it, with its middle held. A reconstruction may have been missed.", "The remaining notes are on the crystal's structure and ground state.", "The gap in r²SCAN is typically 20 to 30% too narrow, by our tests."], "caution": "Some of these results are doubtful; see the notes after them.", "values": {"surface_energy_J_per_m2": 0.69, "ionisation_energy_eV": 5.7, "electron_affinity_eV": 0.03, "ionisation_energy_hse06_eV": 6.51, "electron_affinity_hse06_eV": -0.24, "gap_at_face_eV": 4.74, "filled_surface_states_above_valence_top_eV": 0.21, "empty_surface_states_below_conduction_bottom_eV": 0.72, "tensile_surface_stress_averaged_over_directions_N_per_m": -0.2, "outer_atoms_move_out_from_slab_middle_A": {"O": -0.12, "B": -0.1}}, "structure": {"cell": {"a": 8.624, "c": 11.773}, "sites": [["Ca", "18e", 0.3586, 0, 0.25], ["B", "12c", 0, 0, 0.1174], ["O", "36f", 0.0129, 0.1663, 0.385]], "relaxed_in": "r²SCAN", "starting_structure": "a measured one from the Crystallography Open Database", "slab": {"atoms": 110, "thickness_A": 19.6, "surface_cell": {"a": 8.62, "b": 8.62, "gamma": 120.0}}}, "ground_state": {"method": "r²SCAN", "program": "dft", "energy_above_hull_meV_per_atom": 0, "magnetic_order": "none"}, "notes_on_the_results": {"notes": ["The lowest of the face's empty states lies only 0.75 eV under the vacuum level, and so may reach well outside the face.", "The remaining notes are on the crystal's structure and ground state.", "Learned potentials relaxed some other structures of this formula and put them higher, and DFT didn't calculate them, so one may still be lower."]}, "run_times": {"this_property": ["The learned potential PET-OMat, first guess at the structure, which DFT may not use (22 atoms): 10 s on 4 vCPUs (Intel Xeon).", "The learned potential PET-OMat, screening and relaxations of candidate slabs, 3 runs (at most 128 atoms): from 2.5 min (1 face) to 10 min (12 faces) on 16 vCPUs, summing to 15 min.", "r²SCAN relaxation in a fixed cell, 6 runs (cell with vacuum): from 17 s (66 atoms, 4 k-points, 5 steps) to 38 s (110 atoms, 6 k-points, 5 steps) on 16 vCPUs (AMD EPYC), summing to 2.8 min.", "r²SCAN single point, 7 runs (cell with vacuum): from 16 s (66 atoms, 4 k-points) to 62 s (110 atoms, 12 k-points) on 16 vCPUs (AMD EPYC), summing to 3.2 min.", "r²SCAN single point, 5 runs: from 9 s (22 atoms, 4×4×4 k-mesh) to 29 s (44 atoms, 4 k-points, cell with vacuum) on 4 vCPUs (AMD EPYC), summing to 94 s.", "r²SCAN single point with band energies, 3 runs (cell with vacuum): from 52 s (66 atoms, 16 k-points, bands at 20 k-points) to 1.7 min (110 atoms, 12 k-points, bands at 16 k-points) on 16 vCPUs (AMD EPYC), summing to 3.5 min.", "r²SCAN single point with band energies, 2 runs (22 atoms, bands at 1 k-point): 7 s (3×3×3 k-mesh) and 8 s (32 k-points) on 4 vCPUs (AMD EPYC).", "HSE06 single point with band energies (22 atoms, 3×3×3 k-mesh, bands at 1 k-point): 17 s on 16 vCPUs (AMD EPYC).", "HSE06 single point, 3 runs (4 k-points, cell with vacuum): from 5.2 min (44 atoms) to 21 min (66 atoms) on 16 vCPUs (AMD EPYC), summing to 38 min.", "Together these used 17 vCPU-hours.", "These runs were for 3 cuts of its faces together."]}}